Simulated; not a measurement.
{"formula": "Hg4Se3S", "space_group": "Pmn2_1", "property": "surface energy and work function", "of": {"face": "(0 1 0)", "termination": "Hg2SeS, with Hg2Se2 at 1.24 Å beneath it as cut"}, "method": {"name": "r²SCAN+rVV10 on a slab", "program": "dft", "known_error": "In our r²SCAN tests, work functions were 0.2 eV too low on average and up to 0.7 (37 faces of 16 crystals), and five elements' mean surface energies within 21% of measurement; compounds' are untested."}, "notes": ["The surface stress is rough: in our test on one face of a metal, it went from 0.8 to 1.9 N/m with the mesh and the thickness.", "The cut breaks 3.3 Hg–S (2.55 Å) and 3.3 Hg–Se (2.67 Å) bonds per nm², for the two new faces together.", "The slab is bare and stoichiometric. A learned potential (PET-OMat) chose its cut and starting positions, from which r²SCAN+rVV10 relaxed it. A reconstruction may have been missed, and no other thickness was tried.", "The values leave out spin–orbit coupling."], "caution": "Some of these results are doubtful; see the notes after them.", "values": {"surface_energy_J_per_m2": 0.29, "work_function_eV": null, "tensile_surface_stress_averaged_over_directions_N_per_m": 0.2, "outer_atoms_move_out_from_slab_middle_A": {"Hg": -0.68, "S": 0.18, "Se": 0.29}}, "structure": {"cell": {"a": 8.591, "b": 7.447, "c": 7.035}, "sites": [["Hg", "2a", 0, 0.1547, 0], ["Hg", "2a", 0, 0.8276, 0.4856], ["Hg", "4b", 0.244, 0.671, 0.0025], ["Se", "2a", 0, 0.1619, 0.6215], ["Se", "4b", 0.2486, 0.333, 0.1232], ["S", "2a", 0, 0.8319, 0.1219]], "relaxed_in": "r²SCAN+rVV10", "starting_structure": "a calculated one from the Alexandria database", "slab": {"atoms": 32, "thickness_A": 14.9, "surface_cell": {"a": 7.03, "b": 8.59, "gamma": 90.0}}}, "ground_state": {"method": "r²SCAN+rVV10", "program": "dft", "energy_above_hull_meV_per_atom": 34, "magnetic_order": "none"}, "notes_on_the_results": {"notes": ["The crystal has next to no gap, but the slab has one of 0.37 eV, and its Fermi level is taken at the middle of that. So its levels are unreliable, and aren't given as values.", "The atoms of so soft a crystal can stay where the learned potential left them, with forces under the limit, so the outer atoms' moves are unsure.", "Another cut of this face, which the learned potential puts about as low or lower, wasn't calculated to the end or failed a check.", "The remaining notes are on the crystal's structure and ground state.", "The ground state's bands, in r²SCAN+rVV10, touch or overlap only slightly, and that functional can close a real gap."]}, "run_times": {"this_property": ["The learned potential PET-OMat, first guess at the structure, which DFT may not use (16 atoms): 8 s on 4 vCPUs (AMD EPYC).", "The learned potential PET-OMat, screening and relaxations of candidate slabs, 3 runs (at most 112 atoms): from 50 s (1 face) to 4.5 min (13 faces) on 16 vCPUs, summing to 6.2 min.", "r²SCAN+rVV10 relaxation in a fixed cell (32 atoms, 24 k-points, cell with vacuum, 9 steps): 8 s on one H100 GPU.", "r²SCAN+rVV10 relaxation in a fixed cell (32 atoms, 24 k-points, cell with vacuum, 9 steps): 2.7 min on 16 vCPUs (AMD EPYC).", "r²SCAN+rVV10 single point, 5 runs: from 2.2 min (16 atoms, 504 k-points) to 8.5 min (32 atoms, 40 k-points, cell with vacuum) on 4 vCPUs (Intel Xeon), summing to 24 min.", "r²SCAN+rVV10 single point with band energies (32 atoms, 40 k-points, bands at 14 k-points, cell with vacuum): 2.0 min on 16 vCPUs (AMD EPYC).", "r²SCAN+rVV10 relaxation in a fixed cell (32 atoms, 30 k-points, cell with vacuum, 7 steps): 8 s on one H100 GPU.", "r²SCAN+rVV10 relaxation in a fixed cell, 2 runs (32 atoms, 30 k-points, cell with vacuum): 92 s (5 steps) and 2.0 min (9 steps) on 16 vCPUs (Intel Xeon).", "r²SCAN+rVV10 single point, 3 runs (32 atoms, cell with vacuum): from 60 s (56 k-points) to 1.8 min (64 k-points) on 16 vCPUs, summing to 4.3 min.", "r²SCAN+rVV10 single point with band energies, 2 runs (32 atoms, cell with vacuum): 84 s (64 k-points, bands at 20 k-points) and 2.5 min (56 k-points, bands at 16 k-points) on 16 vCPUs.", "Together these used 7.6 vCPU-hours and 16 s of an H100.", "These runs were for 5 cuts of its faces together."]}}